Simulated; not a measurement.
{"formula": "AgBiS2", "space_group": "R-3m", "property": "refractive index and optical absorption", "method": {"name": "r²SCAN+rVV10 by independent particles, moved to HSE06's gap, without excitons, local fields, phonons or spin–orbit coupling", "program": "dft", "known_error": "In our tests on 54 crystals with direct gaps over 1.2 eV, it missed the refractive index measured below the gap by 3% on average, while Abbe numbers were about a quarter too high, and absorption near the edge was often only half the measured."}, "notes": ["If p, d or f levels of Bi form a band edge, spin–orbit coupling mixes them, which can shrink the spread between polarisations.", "The onsets share the error of HSE06's gap. In our tests on 56 compounds of Tl, Pb or Bi, HSE06 without spin–orbit coupling missed the measured gap by 0.5 eV on average, and was usually too wide.", "Coordinates of k are in the reciprocal axes of the conventional cell.", "The remaining notes are on the crystal's structure and ground state.", "A crystal with this formula and space group has been made, but this one began from another, predicted structure, and needn't have the same arrangement of atoms.", "r²SCAN+rVV10 puts Cu's and Ag's filled d levels too high, so such a compound's gap is typically 0.6 to 1.1 eV too narrow, and can close.", "With spin–orbit coupling a gap in r²SCAN+rVV10 is usually too narrow, so it needn't be nearer the real one than the gap without."], "caution": "Some of these results are doubtful; see the notes after them.", "values": {"refractive_index_at_long_wavelengths": 2.85, "electronic_permittivity": 8.1, "refractive_index_at_589_nm": 3.21, "refractive_index_at_589_nm_by_polarisation": {"across c": 3.22, "along c": 3.17}, "birefringence_at_long_wavelengths": 0.044, "birefringence_at_589_nm": 0.049, "abbe_number": null, "onset_of_direct_absorption_at_1_per_μm_eV": 2.68, "onset_above_band_gap_eV": 0.76, "onset_of_direct_absorption_at_10_per_μm_eV": 2.87, "direct_absorption_at_589_nm_per_μm": 0, "efficiency_of_an_ideal_solar_cell_0.5_μm_thick_by_direct_absorption_percent": 6.1}, "structure": {"cell": {"a": 4.104, "c": 23.031}, "sites": [["Ag", "3a", 0, 0, 0], ["Bi", "3b", 0, 0, 0.5], ["S", "6c", 0, 0, 0.1012]], "relaxed_in": "r²SCAN+rVV10", "starting_structure": "a calculated one from the Alexandria database"}, "ground_state": {"method": "r²SCAN+rVV10", "program": "dft", "energy_above_hull_meV_per_atom": 101, "magnetic_order": "none"}, "notes_on_the_results": {"notes": ["Every transition is moved up by 0.46 eV, which makes the least direct gap 2.68 eV, as in HSE06. The band gap in HSE06 is 1.92 eV, and without phonons nothing is absorbed between the two.", "The transition across r²SCAN+rVV10's least direct gap, at a point near k = (0.25, 0, 0.5), is allowed: its Kane energy 2|p|²/m is 1.36 eV, as a mean over polarisations (2.0 across c and 0.01 along c).", "Some polarisation reaches 1 per μm at 2.68 eV, and at 2.97 eV all of them do, a spread of 0.29 eV. By axis, it is first reached at 2.68 eV across c and 2.97 eV along c.", "Up to 10 eV, the mean ε₂, smoothed by 0.1 eV, has peaks of 17 at 4.4 eV and 3.3 at 9.3 eV.", "The mean index rises by 0.4208 from 656 to 486 nm, for an Abbe number of 5.2, which doesn't count, since the crystal absorbs at or near those wavelengths.", "Sunlight (AM1.5G) offers 16.5 mA/cm² above the band gap of 1.92 eV, of which a film 500 nm thick on a mirror, with no reflection at its front, absorbs 4.2 by direct transitions. With only the radiative loss of a perfect absorber with that gap, a film's efficiency would be 6.1%. With so indirect a gap a real film also absorbs with a phonon's help, as silicon does, and could be far more efficient.", "Spin–orbit coupling, which is left out, narrows the least direct gap by 0.43 eV, and may move the onsets by as much. A solar cell's efficiency could be far from this one.", "The remaining notes are on the crystal's structure and ground state.", "The crystal lies 101 meV per atom above another structure of this formula, one from our own calculations in space group P3_121."]}, "run_times": {"this_property": ["HSE06 single point with band energies (4 atoms, 100 k-points, bands at 5 k-points): 13 s on 16 vCPUs (AMD EPYC).", "r²SCAN+rVV10 single point with independent-particle optics (4 atoms, 196 k-points, 44 bands, k·p interpolation between the k-points): 17 s on 4 vCPUs (AMD EPYC).", "r²SCAN+rVV10 single point with independent-particle optics (4 atoms, 196 k-points, 1 k-point for the optics, 9 empty bands): 8 s on 4 vCPUs (AMD EPYC).", "Together these used 5.1 vCPU-minutes."]}}